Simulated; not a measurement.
{"formula": "K4SrU3O12", "space_group": "Im-3m", "property": "electric field gradients and quadrupole couplings", "method": {"name": "r²SCAN", "program": "dft", "known_error": "In our tests on 74 crystals, 83 quadrupole couplings of various elements lay typically 10% from the measured ones, and within 25% four times in five, though small ones can be far off."}, "notes": ["The gradients are for atoms at rest. Vzz is the tensor's principal value of largest size. A coupling is the size of eQVzz/h, for the isotope's tabulated quadrupole moment Q (Stone, IAEA, INDC(NDS)-0833, 2021). A site's number counts its element's sites in the structure's order. The gradients are calculated with harder PAW data than usual, which can change the gradients at elements other than U by about a tenth.", "Spin–orbit coupling is left out, which can move the gradients at and beside U. In our tests it moved some heavy elements' by next to nothing, and Bi's in Bi₂Se₃ by over half.", "The remaining notes are on the crystal's structure and ground state.", "Where empty 5f levels set the gap, that in r²SCAN can be far narrower than a hybrid functional's, and we haven't tested it against measurement.", "With spin–orbit coupling a gap in r²SCAN is usually too narrow, so it needn't be nearer the real one than the gap without."], "values": {"sites": {"K": {"Vzz_1e21_V_per_m2": 0.96, "asymmetry": 0.0, "isotope": "39K", "quadrupole_coupling_size_MHz": 1.4, "highest_NQR_line_MHz": 0.702}, "Sr": {"Vzz_1e21_V_per_m2": 0.0}, "U": {"Vzz_1e21_V_per_m2": 38.5, "asymmetry": 0.0, "Vzz_axis": "along ⟨100⟩ (towards a neighbouring O)"}, "O1": {"Vzz_1e21_V_per_m2": 2.13, "asymmetry": 0.0, "isotope": "17O", "quadrupole_coupling_size_MHz": 1.32, "highest_NQR_line_MHz": 0.395}, "O2": {"Vzz_1e21_V_per_m2": 1.16, "asymmetry": 0.0, "isotope": "17O", "quadrupole_coupling_size_MHz": 0.72, "highest_NQR_line_MHz": 0.216}}}, "structure": {"cell": {"a": 8.702}, "sites": [["K", "8c", 0.25, 0.25, 0.25], ["Sr", "2a", 0, 0, 0], ["U", "6b", 0, 0.5, 0.5], ["O", "12d", 0.25, 0, 0.5], ["O", "12e", 0.2785, 0, 0]], "relaxed_in": "r²SCAN", "starting_structure": "a measured one from the Crystallography Open Database"}, "ground_state": {"method": "r²SCAN", "program": "dft", "energy_above_hull_meV_per_atom": 0, "magnetic_order": "none"}, "notes_on_the_results": {"notes": ["Among the atoms of U, Vzz lies along 3 different directions."]}, "run_times": {"this_property": ["r²SCAN single point with electric field gradients (20 atoms, 5×5×5 k-mesh, 800 eV cutoff): 44 s on 4 vCPUs (AMD EPYC)."]}}